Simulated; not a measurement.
{"formula": "Ag2MgGeSe4", "space_group": "I-4", "property": "surface energy and band edges", "of": {"face": "(1 0 1)", "terminations": ["half a plane of Ag, with Se at 0.82 Å beneath it as cut", "half a plane of Ag, with Se at 0.78 Å and Ag at 1.32 Å beneath it as cut"]}, "method": {"name": "r²SCAN+rVV10 on a slab", "program": "dft"}, "notes": ["The cut leaves half of one plane on each side, and a face that ends in a whole plane can have very different values.", "The cut breaks 7.8 Ag–Se (2.62 to 2.67 Å) and 2.6 Mg–Se (2.56 Å) bonds per nm², for the two new faces together.", "The slab's two sides differ, so its energy and stress are their means, and any pair of numbers is in the order of the terminations.", "The slab is bare and stoichiometric. A learned potential (PET-OMat) chose its cut.", "The remaining notes are on the crystal's structure and ground state.", "r²SCAN+rVV10 puts Cu's and Ag's filled d levels too high, so such a compound's gap is typically 0.6 to 1.1 eV too narrow, and can close."], "caution": "Some of these results are doubtful; see the notes after them.", "values": {"mean_surface_energy_J_per_m2": null, "ionisation_energy_eV": null, "electron_affinity_eV": null}, "structure": {"cell": {"a": 5.997, "c": 11.311}, "sites": [["Ag", "2a", 0, 0, 0], ["Ag", "2c", 0, 0.5, 0.25], ["Mg", "2b", 0, 0, 0.5], ["Ge", "2d", 0, 0.5, 0.75], ["Se", "8g", 0.2252, 0.2665, 0.63]], "relaxed_in": "r²SCAN+rVV10", "starting_structure": "a calculated one from the Alexandria database", "slab": {"atoms": 64, "thickness_A": 21.2, "surface_cell": {"a": 7.07, "b": 11.04, "gamma": 100.3}}}, "ground_state": {"method": "r²SCAN+rVV10", "program": "dft", "energy_above_hull_meV_per_atom": 29, "magnetic_order": "none"}, "notes_on_the_results": {"notes": ["As cut, the slab has an electric field inside, from a polar cut or from charge that passes between its sides, and it wasn't relaxed. Another termination of this face needn't have one. Such a field tilts a slab's levels, and makes its energy depend on its thickness. So its figures are unreliable, and none is given as a value."], "on_the_method": {"known_error": "None applies, since it gives no value."}}, "run_times": {"this_property": ["The learned potential PET-OMat, first guess at the structure, which DFT may not use (8 atoms): 7 s on 4 vCPUs (AMD EPYC).", "The learned potential PET-OMat, screening and relaxations of candidate slabs, 5 runs (at most 128 atoms): from 73 s (1 face) to 7.9 min (14 faces) on 16 vCPUs (AMD EPYC), summing to 14 min.", "r²SCAN+rVV10 single point, 35 runs: from 12 s (16 atoms, 96 k-points) to 7.4 min (96 atoms, 28 k-points, cell with vacuum) on 16 vCPUs (AMD EPYC), summing to 61 min.", "r²SCAN+rVV10 single point, 6 runs: from 17 s (8 atoms, 128 k-points) to 49 s (16 atoms, 80 k-points) on 4 vCPUs (AMD EPYC), summing to 2.9 min.", "r²SCAN+rVV10 relaxation in a fixed cell, 7 runs (cell with vacuum): from 55 s (32 atoms, 8 k-points, 7 steps) to 4.6 min (80 atoms, 6 k-points, 9 steps) on 16 vCPUs (AMD EPYC), summing to 16 min.", "r²SCAN+rVV10 single point with band energies, 3 runs (cell with vacuum): from 1.9 min (48 atoms, 16 k-points, bands at 20 k-points) to 4.1 min (80 atoms, 12 k-points, bands at 14 k-points) on 16 vCPUs (AMD EPYC), summing to 8.0 min.", "r²SCAN+rVV10 single point with band energies, 2 runs (8 atoms, bands at 1 k-point): 9 s (75 k-points) and 11 s (5×5×5 k-mesh) on 4 vCPUs (AMD EPYC).", "HSE06 single point with band energies (8 atoms, 75 k-points, bands at 2 k-points): 35 s on 16 vCPUs (AMD EPYC).", "HSE06 single point (32 atoms, 6 k-points, cell with vacuum): 17 min on 16 vCPUs (AMD EPYC).", "Together these used 31 vCPU-hours.", "These runs were for 9 cuts of its faces together."]}}